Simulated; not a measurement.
{"formula": "ErPtSn", "space_group": "P-62m", "property": "plasma frequency and Fermi velocity", "method": {"name": "r²SCAN", "program": "Our DFT code and BoltzTraP2 26.3.1", "known_error": "In our tests on 28 metals, its plasma frequencies missed the measured ones by 13% in the median and were mostly too high, most of all in the magnets Fe and FeSn, at 1.7 and 2.6 times the measured."}, "notes": ["BoltzTraP2 interpolated the bands from 108 irreducible k-points. The sums over the Fermi surface are at 300 K, without spin–orbit coupling. The plasma frequency is Drude's, unscreened. All electrons are taken to have one mean free path λ, which isn't calculated. Correlations that make electrons heavier are left out.", "The remaining notes are on the crystal's structure and ground state.", "Er is calculated as trivalent, with its 4f electrons held in the core, so their moment and levels are left out. Its PAW file is pslibrary's, regenerated with an added f projector that was set by agreement with VASP.", "The ground state's values with spin–orbit coupling are our DFT code's without it, plus the changes that VASP finds in r²SCAN, since our DFT code can't add it with our PAW files that hold 4f electrons in the core."], "caution": "The crystal's structure or ground state is in some doubt; see the notes after the results.", "values": {"plasma_frequency_eV": 3.08, "rms_fermi_velocity_1e5_m_per_s": 5.17, "resistivity_times_mean_free_path_1e-16_ohm_m2": 27.9, "lowest_plasma_frequency_eV": 2.39, "highest_plasma_frequency_eV": 4.13, "resistivity_times_mean_free_path_along_best_axis_1e-16_ohm_m2": 15.1, "resistivity_times_mean_free_path_along_worst_axis_1e-16_ohm_m2": 48.1}, "structure": {"cell": {"a": 7.437, "c": 3.973}, "sites": [["Er", "3f", 0.4046, 0, 0], ["Pt", "1a", 0, 0, 0], ["Pt", "2d", "1/3", "2/3", 0.5], ["Sn", "3g", 0.74, 0, 0.5]], "relaxed_in": "r²SCAN", "starting_structure": "a calculated one from the Materials Project"}, "ground_state": {"method": "r²SCAN", "program": "our DFT code", "energy_above_hull_meV_per_atom": 0, "magnetic_order_without_4f_moments": "none"}, "notes_on_the_results": {"notes": ["The plasma frequency is 2.39 eV in the ab plane and 4.13 along c, with a root mean square of 3.08. On their own k-mesh, these sums have 0.29 states per eV and atom at the Fermi level.", "The resistivity times λ is 48.1 × 10⁻¹⁶ Ω m² in the ab plane and 15.1 along c, with a harmonic mean of 27.9.", "The remaining notes are on the crystal's structure and ground state.", "Learned potentials relaxed some other structures of this formula and put them higher, and DFT didn't calculate them, so one may still be lower."]}, "run_times": {"this_property": ["Our DFT code, r²SCAN single point with band energies, 2 runs (9 atoms, 270 k-points): 27 s (bands at 56 k-points) and 34 s (bands at 108 k-points) on 4 vCPUs (AMD EPYC).", "Our DFT code, r²SCAN single point with band energies (9 atoms, 270 k-points, bands at 320 k-points): 25 s on 16 vCPUs (AMD EPYC).", "BoltzTraP2, band interpolation and Boltzmann transport, 2 runs (9 atoms, 5 bands): 6 s (56 irreducible k-points) and 6 s (108 irreducible k-points) on 4 vCPUs (AMD EPYC).", "Together these used 12 vCPU-minutes."]}}